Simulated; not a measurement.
{"formula": "BaUNbO6", "space_group": "P-31c", "property": "relaxed structure and formation energy", "method": {"name": "r²SCAN+U (U = 1 eV on uranium)", "program": "dft", "known_error": "On oxides and halides of Ce and uranium in our tests, it missed measured formation enthalpies by 0.04 eV per atom on average."}, "notes": ["A learned potential took the relaxation's first steps, and DFT finished it. No distortion of lower symmetry was looked for, except any that an order of spins or orbitals brings, so the crystal may be unstable against one.", "The values with spin–orbit coupling rest on a further run, with no atom moved and the spins started along c. All the others leave it out.", "The hull is built from a list of measured and predicted phases of these elements, in the same method. Most of those were relaxed by a learned potential and then loosely by DFT, which in a few left the potential's cell as it was.", "The energies of the metals with a U, and of O₂, F₂ and Cl₂, each have a shift that is fitted to measured formation enthalpies.", "The formation energy is relative to bcc Ba, uranium's fitted energy, bcc Nb and O₂'s fitted energy.", "Our list of phases has no other structure of this formula, so none was compared.", "The moments on uranium are the spins alone, without the orbital moment, which opposes the spin and is usually as large or larger. The real moments on uranium, and their order, may be quite different, or they may vanish.", "Uranium has no stable isotope, so this crystal is radioactive.", "The formation energy isn't corrected for spin–orbit coupling.", "In our tests on UO₂, CeO₂ and CeF₃, the gap in r²SCAN+U was about 1 to 3 eV too narrow (against the measured gaps in Chen and Kaltsoyannis, J. Phys. Chem. C 126, 11426, 2022; Lukens et al., Chemical Science, 2023; and Itoh et al., Journal of Luminescence, 2009).", "With spin–orbit coupling a gap in r²SCAN+U is usually too narrow, so it needn't be nearer the real one than the gap without.", "r²SCAN+U can choose the wrong magnetic order, or give one to a crystal that really has none."], "caution": "Some of these results are doubtful; see the notes after them.", "values": {"formation_energy_eV_per_atom": -3.342, "energy_above_hull_meV_per_atom": 32, "band_gap_eV": 2.09, "gap_is_direct": false, "least_direct_gap_eV": 2.1, "density_g_per_cm3": 6.13, "volume_Å3_per_atom": 16.98, "magnetic_order": "ferromagnetic", "kind_of_order_is_decided_in_this_method": false, "net_moment_μB_per_formula_unit": 1.0, "band_gap_with_spin_orbit_eV": 1.91, "dimensions_of_bonding": 3, "is_polar": false, "nearest_neighbours_Å": {"Nb–O": 2.0, "U–O": 2.15, "Ba–O": 2.73}, "neighbours": {"Ba": "6 O at 2.73 Å [BaO₆ octahedron, angles 86 to 94°]", "U": "6 O at 2.15 Å [UO₆ octahedron, angles 74 to 96°]", "Nb": "6 O at 2.00 Å [NbO₆ octahedron, angles 80 to 96°]", "O": "1 Nb at 2.00 Å, 1 U at 2.15 Å and 1 Ba at 2.73 Å"}, "shortest_distances_of_other_pairs_Å": {"U–Nb": 3.25}, "lowest_mixture_of_other_formulas": [{"formula": "BaNb2O6", "space_group": "P2_1/c", "share_of_atoms": 0.5, "formation_energy_eV_per_atom": -3.22, "structure_is_from": "the Materials Project"}, {"formula": "BaU4O11", "space_group": "P6_322", "share_of_atoms": 0.296, "formation_energy_eV_per_atom": -3.521, "structure_is_by_analogy": true}, {"formula": "Ba2U2O7", "space_group": "Imma", "share_of_atoms": 0.204, "formation_energy_eV_per_atom": -3.538, "structure_is_from": "the Materials Project"}], "energy_above_that_mixture_meV_per_atom": 32}, "structure": {"cell": {"a": 5.632, "c": 11.124}, "sites": [["Ba", "2b", 0, 0, 0], ["U", "2c", "1/3", "2/3", 0.25], ["Nb", "2d", "2/3", "1/3", 0.25], ["O", "12i", 0.0198, 0.3917, 0.6509]], "relaxed_in": "r²SCAN+U (U = 1 eV on uranium)", "before_relaxation": {"source": "a calculated one from the Alexandria database", "space_group": "P-31c", "cell": {"a": 5.668, "c": 11.321}, "sites": [["Ba", "2b", 0, 0, 0], ["U", "2c", "1/3", "2/3", 0.25], ["Nb", "2d", "2/3", "1/3", 0.25], ["O", "12i", 0.0165, 0.3897, 0.6512]]}}, "notes_on_the_results": {"notes": ["The lowest orders that were compared lie within 1 meV per magnetic atom of each other, so in this method the crystal would order only below about 10 K, if at all, unless other pairs of spins couple more strongly.", "Through its 6 O, Ba shares corners with 6 U and 6 Nb. Through its 6 O, U shares edges with 3 Nb, and corners with 6 Ba. Through its 6 O, Nb shares edges with 3 U, and corners with 6 Ba.", "The magnetic order is undecided, since the lowest states are too close to rank with confidence.", "Occupations of the f shells' natural orbitals, out of 1 for each spin, with U = 1 eV on uranium: U, majority 0.99, 0.25, 0.21 × 2, 0.08 × 3 and minority 0.20, 0.16 × 2, 0.08, 0.07 × 2, 0.01. These 5f orbitals are found without spin–orbit coupling, which would mix them, so the real states are combinations of them.", "The electrons with a U may settle in several states, and this is the lowest that a search found in this cell.", "The band gap is indirect, from Γ to M. Both edges of the gap belong to the majority spin. The least direct gap within one spin lies at M."]}, "run_times": {"relaxation_and_ground_state": ["The learned potential PET-OMat, first guess at the structure, which DFT may not use (18 atoms): 8 s on 4 vCPUs (Intel Xeon).", "r²SCAN+U single point, 6 runs (18 atoms, 32 k-points): from 13 s (light settings) to 52 s (spin-polarised) on 4 vCPUs (Intel Xeon), summing to 3.7 min.", "r²SCAN+U single point, 6 runs (spin-polarised): from 11 s to 28 s (both of those: 36 atoms, 16 k-points, light settings) on 16 vCPUs, summing to 97 s.", "r²SCAN+U search for the lowest filling of the orbitals, 2 runs (18 atoms, 12 k-points, spin-polarised, light settings): 19 to 31 s each on 4 vCPUs (Intel Xeon).", "r²SCAN+U relaxation (18 atoms, 32 k-points, spin-polarised, 6 steps): 41 s on 16 vCPUs (Intel Xeon).", "r²SCAN+U single point with band energies, 2 runs (18 atoms, 196 k-points, spin-polarised): 31 s (bands at 9 k-points) and 36 s (bands at 36 k-points) on 16 vCPUs (Intel Xeon).", "r²SCAN+U single point with band energies (18 atoms, 32 k-points, bands at 12 k-points, spin-polarised): 57 s on 4 vCPUs (Intel Xeon).", "r²SCAN+U+SOC single point with band energies, 2 runs (18 atoms, 32 k-points): 1.8 min (bands at 12 k-points) and 5.5 min (with a search for the band edges over many further k-points) on 16 vCPUs (Intel Xeon).", "Together these used 3.2 vCPU-hours."]}}